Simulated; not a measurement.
{"formula": "Cs3Al2Sb3", "space_group": "P2_1/m", "property": "doping limits", "method": {"name": "r²SCAN+rVV10 supercells of the charged native defects, at one k-point, corrected for their size, and set against HSE06's band edges", "program": "VASP 6.6.1, with our DFT code for the band edges and the permittivity, and pydefect 0.10.1 for the correction", "known_error": "Where two crystals' limits differed by 0.75 eV or more, the one with the lower value had reached the higher measured carrier density in 26 of 26 p-type pairs, mostly against three oxides, and 36 of 47 n-type ones, and in wide gaps the limits can be too hopeful by 0.7 eV or more."}, "notes": ["The limits are from vacancies of Cs, Al and Sb; interstitial Cs, Al and Sb; the antisites Sb on Cs, Sb on Al, Cs on Sb, Al on Cs and Al on Sb. Net charges are in brackets, with any spin. With its electrons paired, each is taken at its usual charges, or, if it has none, at growing charges of both signs, up to one that is too great for it, and beyond 4 only as far as its ions' full charges lead. Unpaired electrons are tried where one of those states has a level for them. A listed state needn't be the defect's stable one anywhere in the gap, and at a high charge may include carriers that the host traps beside it. The supercell has 48 atoms, and its images lie 10.7 Å apart. There, at one mean-value k-point, away from Γ, VASP relaxed 109 defect structures with PBEsol, and then, with r²SCAN+rVV10, each defect's best at each charge that it held. A relaxation stops, often at its first step in the second functional, once it is predicted to gain under 4 meV more in the first or 8 meV in the second, and that gain is counted. One that runs out of steps may have up to 50 meV left. The size correction (after Kumagai and Oba) uses a static permittivity of 9.7 to 15.3 by axis.", "A limit is the Fermi level at which the first of these native defects costs nothing, and says nothing of whether a dopant dissolves or is shallow.", "The remaining notes are on the crystal's structure and ground state.", "Without spin–orbit coupling, a narrow gap in r²SCAN+rVV10 of a compound of Sb, Te, Hg or Tl can be too wide as well as too narrow."], "structure": {"cell": {"a": 8.562, "b": 6.374, "c": 11.609, "beta": 109.52}, "sites": [["Cs", "2e", 0.0352, 0.25, 0.1455], ["Cs", "2e", 0.3499, 0.25, 0.9416], ["Cs", "2e", 0.9632, 0.25, 0.5973], ["Al", "4f", 0.4886, 0.4992, 0.3476], ["Sb", "2e", 0.3171, 0.25, 0.4629], ["Sb", "2e", 0.6812, 0.25, 0.2682], ["Sb", "2e", 0.718, 0.25, 0.8219]], "relaxed_in": "r²SCAN+rVV10", "starting_structure": "a guess, made by putting other elements into another crystal's structure, and relaxing or resizing it with learned potentials"}, "values": {"host_band_gap_eV": 1.26, "p_type_limit_above_valence_band_eV": null, "n_type_limit_below_conduction_band_eV": -0.32, "growth_for_these_limits": "the best for each doping"}, "ground_state": {"method": "r²SCAN+rVV10", "program": "our DFT code", "energy_above_hull_meV_per_atom": 0, "magnetic_order": "none"}, "notes_on_the_results": {"notes": ["Aligned by the mean electrostatic potential, HSE06's valence-band top lies 0.21 eV below r²SCAN+rVV10's, and its conduction-band bottom 0.07 eV above r²SCAN+rVV10's, whose gap is 0.98 eV with the supercell's settings. These values leave out spin–orbit coupling, which narrows the ground state's gap by 0.02 eV. The chemical potentials are bounded by the crystal's competing phases, calculated in our DFT code with r²SCAN+rVV10 at 0 K. Any lower form of its own formula is ignored.", "p-type limit: not settled, since the whole cell rearranged around Sb on Cs (4+), which might pin first. The structures that did settle put it at −0.43 eV or more, counted from the valence-band top into the gap. Only with the Fermi level at that value would the Sb vacancy (3+), Sb on Cs (2+) and Sb on Al (2+) cost nothing. This is with chemical potentials, counted from the elements at 0 K, of −1.03 eV for Cs, −0.48 eV for Al and −0.18 eV for Sb.", "In that growth, with the Fermi level at the valence-band top, the formation energies, in the order in which the donors would pin it, are 1.29 eV for the Sb vacancy (3+), 0.86 eV for Sb on Cs (2+), 0.86 eV for Sb on Al (2+), 2.13 eV for Cs on Sb (4+), 1.19 eV for Al on Cs (2+), 1.86 eV for Cs on Sb (3+, spin 1/2), 1.95 eV for interstitial Sb (3+), 1.31 eV for the Sb vacancy (2+, spin 1/2), 1.43 eV for Cs on Sb (2+), 1.46 eV for interstitial Sb (2+, spin 1/2), 0.77 eV for Sb on Al (+, spin 1/2), 3.02 eV for interstitial Al (3+), 2.04 eV for interstitial Al (2+, spin 1/2), 1.10 eV for Sb on Cs (+, spin 1/2), 1.10 eV for the Sb vacancy (+), 1.18 eV for interstitial Sb (+), 1.81 eV for Al on Cs (+, spin 1/2), 2.15 eV for interstitial Cs (+) and 2.42 eV for interstitial Al (+). Where a defect costs more at a greater charge, by these energies it never takes that charge with the Fermi level in the gap. For a lower form of interstitial Cs (+) there is only a rough estimate from PBEsol, by which it would pin the Fermi level later. Around the Sb vacancy (3+), its 2 nearest Al (at first 2.67 Å away) move about 0.6 Å outwards.", "n-type limit: −0.32 eV, counted from the conduction-band bottom into the gap, and so inside the band. Only with the Fermi level there would the Al vacancy (3−) cost nothing. This is in the growth that favours n-type doping most, with chemical potentials, counted from the elements at 0 K, of −0.59 eV for Cs, 0.00 eV for Al and −0.95 eV for Sb, in equilibrium with elemental Al and solid Cs₆AlSb₃.", "In that growth, with the Fermi level at the conduction-band bottom, the formation energies, in the order in which the acceptors would pin it, are 0.97 eV for the Al vacancy (3−), 0.44 eV for the Cs vacancy (−), 1.01 eV for Al on Sb (2−), 1.06 eV for the Al vacancy (2−, spin 1/2), 2.50 eV for Sb on Cs (4−), 2.14 eV for Sb on Cs (3−, spin 1/2), 0.99 eV for Al on Sb (−, spin 1/2), 2.20 eV for Sb on Cs (2−), 1.49 eV for the Sb vacancy (−), 2.14 eV for interstitial Sb (−) and 2.20 eV for Sb on Cs (−, spin 1/2). Where a defect costs more at a greater charge, by these energies it never takes that charge with the Fermi level in the gap. Around the Al vacancy (3−), its 4 nearest Sb (at first 2.67 to 2.79 Å away) move by up to 0.4 Å outwards, and its 2 nearest Al (at first 3.19 Å away) move about 0.15 Å inwards.", "The Sb vacancy (3−), the Sb vacancy (2−), interstitial Sb (3−), interstitial Sb (2−), Cs on Sb (2−) and Cs on Sb (−) are left out, since each doesn't hold that charge here, and gives electrons to the conduction band or to distant atoms. Whether a defect holds a charge was tested only in PBEsol or r²SCAN, so a state that is left out might be held with the Fermi level between r²SCAN's band edge and HSE06's. The n-type limit lies beyond r²SCAN's own band edge, so such a state could pin the Fermi level sooner. A hole or an electron in a wide orbital that is made of a band's own states is taken to move with that band's edge from r²SCAN to HSE06. The formation energies above include that change, which is 0.21 eV for the Sb vacancy (2+, spin 1/2), 0.41 eV for interstitial Sb (3+), 0.21 eV for interstitial Sb (2+, spin 1/2), 0.41 eV for interstitial Al (3+), 0.41 eV for Sb on Al (2+), 0.21 eV for Sb on Al (+, spin 1/2), 0.21 eV for Cs on Sb (3+, spin 1/2) and 0.14 eV for the Sb vacancy (−)."]}, "run_times": {"this_property": ["Our DFT code, r²SCAN single point (16 atoms, 18 k-points): 5 s on 4 vCPUs (AMD EPYC).", "Our DFT code, r²SCAN single point (16 atoms, 72 k-points): 6 s on 16 vCPUs (AMD EPYC).", "Our DFT code, r²SCAN single point with band energies, 2 runs (16 atoms, 18 k-points): 6 s (bands at 27 k-points) and 8 s (bands at 56 k-points) on 16 vCPUs (AMD EPYC).", "Our DFT code, r²SCAN single point with band energies (16 atoms, 36 k-points, bands at 4 k-points): 10 s on 4 vCPUs (AMD EPYC).", "Our DFT code, HSE06 single point with band energies (16 atoms, 24 k-points, bands at 4 k-points): 1.8 min on 32 vCPUs (AMD EPYC).", "Our DFT code, r²SCAN DFPT Γ-point phonons, permittivity and Born charges with their ground state (16 atoms, 36 k-points, further k-points of its own for the field's response): 71 s on 16 vCPUs (AMD EPYC).", "pydefect, finite-size charge corrections, 140 runs: 1 to 4 s each on 4 vCPUs, summing to 5.0 min.", "Its runs, timed or not, include those on the perfect crystal, and any on an element, but not those behind its hull of competing phases."]}}